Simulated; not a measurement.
{"formula": "Y2O3", "space_group": "Pnma", "property": "point defect", "of": {"defect": "C on O's site", "site": ["O", "4c", 0.1287, 0.25, 0.7806]}, "method": {"name": "HSE06 supercell at one k-point, with the atoms held where r²SCAN left them after a search in PBEsol, and corrected for its size", "program": "VASP 6.6.1, with our DFT code for the band gap and the permittivities, and pydefect 0.10.1 for the correction", "known_error": "Only two deep acceptors' levels were checked, which were 0.06 and 0.13 eV deeper than measured."}, "notes": ["The remaining notes are on the crystal's structure and ground state.", "The gap in r²SCAN is typically 20 to 30% too narrow, by our tests."], "caution": "Some of these results are doubtful; see the notes after them.", "structure": {"cell": {"a": 5.975, "b": 3.315, "c": 12.926}, "sites": [["Y", "4c", 0.1822, 0.25, 0.198], ["Y", "4c", 0.2594, 0.25, 0.9492], ["O", "4c", 0.0255, 0.25, 0.3916], ["O", "4c", 0.1287, 0.25, 0.7806], ["O", "4c", 0.3614, 0.25, 0.5631]], "relaxed_in": "r²SCAN", "starting_structure": "a calculated one from the Materials Cloud three-dimensional crystals database, as copied in the data set Massive Atomic Diversity"}, "values": {"host_band_gap_eV": 4.28, "stable_charges": [4, 1, 0, -1, -2], "further_charges_may_be_stable": true, "transition_levels": [{"charges": "+4/+1", "above_valence_band_eV": 2.35, "below_conduction_band_eV": 1.92}, {"charges": "+1/0", "above_valence_band_eV": 2.79, "below_conduction_band_eV": 1.49}, {"charges": "0/-1", "above_valence_band_eV": 3.33, "below_conduction_band_eV": 0.95}, {"charges": "-1/-2", "above_valence_band_eV": 3.41, "below_conduction_band_eV": 0.87}]}, "ground_state": {"method": "r²SCAN", "program": "our DFT code", "energy_above_hull_meV_per_atom": 101, "magnetic_order": "none"}, "notes_on_the_results": {"notes": ["Charges from +4 to −2 were calculated, in a supercell of 120 atoms whose images lie 11.6 Å apart. There, at one mean-value k-point, away from Γ, VASP relaxed 25 defect structures with PBEsol, and then, with r²SCAN, the best at each charge that the defect held. A relaxation stops, often at its first step in the second functional, once it is predicted to gain under 4 meV more in the first or 8 meV in the second, and that gain is counted. One that runs out of steps may have up to 50 meV left. The size correction (after Kumagai and Oba) uses a static permittivity of 20 to 31 by axis. Of three sites it is on the one that is lowest at a charge of −2, by 0.34 and 0.78 eV in PBEsol. Its other charges were started only there, and on another site its levels may differ.", "VASP then ran HSE06 on seven of the defect's structures and on the perfect cell, with the atoms held. Those are the states that were stable in r²SCAN or might become so, and the hybrid hasn't tested any other charge. The valence-band top is the perfect cell's highest level, moved by r²SCAN's step from its k-point to the true top, and the gap of 4.3 eV is HSE06's by our DFT code.", "As the Fermi level rises through the gap, the defect's charge goes from +4 to +1, then 0, then −1, then −2. (+4/+1) lies 2.35 eV above the valence-band top and 1.92 eV below the conduction-band bottom. It takes more than one electron at once (negative U), and there the charge +3 lies 0.07 eV higher and +2 lies 0.12 eV higher. (+1/0) lies 2.79 eV above the valence-band top and 1.49 eV below the conduction-band bottom. (0/−1) lies 3.33 eV above the valence-band top and 0.95 eV below the conduction-band bottom. (−1/−2) lies 3.41 eV above the valence-band top and 0.87 eV below the conduction-band bottom.", "Counting from the valence-band top, the study from r²SCAN's energies, in the same gap, has (+4/+1) at 2.27 eV; (+1/0) at 2.82 eV; (0/−1) at 3.16 eV; (−1/−2) at 3.50 eV.", "At a charge of −2, it has 5 Y at 2.25 to 2.43 Å and 1 O at 2.69 Å, where O had 5 Y at 2.27 to 2.50 Å and 1 O at 2.57 Å. At a charge of −1, with one unpaired electron and 49% of the atoms' spin on one C, it has 5 Y at 2.35 to 2.43 Å and 1 O at 2.50 Å, where O had 5 Y at 2.27 to 2.50 Å and 1 O at 2.57 Å. At a charge of 0, it has 1 O at 1.60 Å and 3 Y at 2.34 to 2.38 Å, where O had 5 Y at 2.27 to 2.50 Å and 1 O at 2.57 Å (of which 2 Y are now 2.51 Å away), and lies 0.4 Å off the site. At a charge of +1, with one unpaired electron and 50% of the atoms' spin on one C, it has 1 O at 1.45 Å and 3 Y at 2.41 to 2.44 Å, where O had 5 Y at 2.27 to 2.50 Å and 1 O at 2.57 Å (of which 2 Y are now 2.59 Å away), and lies 0.5 Å off the site. At a charge of +4, it has 2 O at 1.35 Å, where O had 5 Y at 2.27 to 2.50 Å and 1 O at 2.57 Å (of which 5 Y are now 2.47 to 4.09 Å away and 1 O is now 3.42 Å away), and lies 1.6 Å off the site.", "No charge more positive than +4 was calculated, though it may reach one, so a level may be missing. Only the nearest neighbours are listed, so longer bonds may be left out.", "The charge −1 is stable by only 0.04 eV, which is within this method's error, so it may not be stable at all. HSE06 often makes so wide a gap too narrow, by a few tenths of an eV or, in the widest, by over 2 eV, so levels may lie further from one edge or both than is given, and one just inside the true gap may be missed.", "The remaining notes are on the crystal's structure and ground state.", "The crystal lies 101 meV per atom above another structure of this formula, a measured one (COD 1513300) in space group Ia-3."]}, "run_times": {"this_property": ["Our DFT code, r²SCAN single point (20 atoms, 36 k-points): 11 s on 4 vCPUs (AMD EPYC).", "Our DFT code, HSE06 single point with band energies (20 atoms, 24 k-points, bands at 2 k-points): 54 s on 16 vCPUs (AMD EPYC).", "Our DFT code, r²SCAN single point with band energies (20 atoms, 135 k-points, bands at 4 k-points): 18 s on 4 vCPUs (AMD EPYC).", "Our DFT code, r²SCAN DFPT Γ-point phonons, permittivity and Born charges with their ground state (20 atoms, 36 k-points, further k-points of its own for the field's response): 48 s on 16 vCPUs (AMD EPYC).", "pydefect, finite-size charge corrections, 34 runs: 2 to 3 s each on 4 vCPUs (AMD EPYC), summing to 76 s.", "Its runs, timed or not, include those on the perfect crystal, and the semilocal search for the defect's structures."]}}